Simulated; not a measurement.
{"formula": "Rb12KO7", "space_group": "R-3", "property": "plasma frequency and Fermi velocity", "method": {"name": "r²SCAN+rVV10", "program": "The DFT code and BoltzTraP2 26.3.1", "known_error": "In our tests on 28 metals, its plasma frequencies missed the measured ones by 13% in the median and were mostly too high, most of all in the magnets Fe and FeSn, at 1.7 and 2.6 times the measured."}, "notes": ["BoltzTraP2 interpolated the bands from 499 irreducible k-points. The sums over the Fermi surface are at 300 K, without spin–orbit coupling. The plasma frequency is Drude's, unscreened. All electrons are taken to have one mean free path λ, which isn't calculated. Correlations that make electrons heavier are left out.", "These are the figures of the magnetic order that is given, and can change much with that order."], "caution": "The crystal's structure or ground state is in some doubt; see the notes after the results.", "values": {"plasma_frequency_eV": 0.51, "rms_fermi_velocity_1e5_m_per_s": 0.71, "resistivity_times_mean_free_path_1e-16_ohm_m2": 142, "lowest_plasma_frequency_eV": 0.25, "highest_plasma_frequency_eV": 0.81, "resistivity_times_mean_free_path_along_best_axis_1e-16_ohm_m2": 61.1, "resistivity_times_mean_free_path_along_worst_axis_1e-16_ohm_m2": 427, "spin_polarisation_of_current_percent": -100}, "structure": {"cell": {"a": 14.35, "c": 9.962}, "sites": [["Rb", "18f", 0.0318, 0.1562, 0.3222], ["Rb", "18f", 0.0335, 0.5581, 0.6653], ["K", "3a", 0, 0, 0], ["O", "3b", 0, 0, 0.5], ["O", "18f", 0.0306, 0.188, 0.8229]], "relaxed_in": "r²SCAN+rVV10", "starting_structure": "a calculated one from the Alexandria database"}, "ground_state": {"method": "r²SCAN+rVV10", "program": "dft", "energy_above_hull_meV_per_atom": 119, "magnetic_order": "ferromagnetic", "kind_of_order_is_decided_in_this_method": false}, "notes_on_the_results": {"notes": ["The plasma frequency is 0.25 eV in the ab plane and 0.81 along c, with a root mean square of 0.51.", "The resistivity times λ is 427 × 10⁻¹⁶ Ω m² in the ab plane and 61.1 along c, with a harmonic mean of 142.", "The mean plasma frequency is 0.00 eV for the majority spin and 0.51 eV for the minority spin, which add in squares. In these sums the two spins have 0.00 and 0.59 states per eV and atom. With one relaxation time, the current's spin polarisation is 100%, in favour of the minority spin.", "The remaining notes are on the crystal's structure and ground state.", "Started from a learned potential's guess instead, DFT relaxes the crystal into another form, with space group R-3 and 25.21 Å³ per atom, which is 13 meV per atom lower, and which the energy above the hull doesn't count.", "The magnetic order is undecided, since the lowest states are too close to rank with confidence. DFT often gives a metal weak moments that the real one lacks, so this one's may not be real.", "The ground state's Fermi level lies less than 0.1 eV below a gap of about 0.4 eV, with 1 hole between them for every 20 atoms. The crystal's carriers and moments are those of holes in its anions' p bands. A functional without exact exchange spreads such holes too far, and so can a hybrid on the same symmetric structure. A real crystal would probably trap them, on single anions or in bonds between two, and not be a magnetic metal."]}, "run_times": {"this_property": ["r²SCAN+rVV10 single point with band energies, 7 runs (20 atoms, 6×6×6 k-mesh, spin-polarised): from 41 s (bands at 30 k-points) to 2.0 min (bands at 499 k-points) on 16 vCPUs (Intel Xeon), summing to 11 min.", "BoltzTraP2, band interpolation and Boltzmann transport, 4 runs (20 atoms, 19 bands): from 3 s (30 irreducible k-points) to 5 s (499 irreducible k-points) on 4 vCPUs (AMD EPYC), summing to 15 s.", "Together these used 2.9 vCPU-hours."]}}